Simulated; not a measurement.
{"formula": "HgPd2PtO6", "space_group": "Cmmm", "property": "orbital make-up of the electronic states", "method": {"name": "r²SCAN, with Löwdin's projections of the states", "program": "our DFT code", "known_error": "In our tests on 61 crystals, our DFT code and VASP agreed within 0.05 eV on a centre and 1 point on a share nine times in ten, but another choice of orbitals often changes a share by 10 to 60% of itself, and typically moves a centre by 0.1 eV, or by 0.3 for an early metal's d and 0.7 for a metal's p."}, "notes": ["Our DFT code projects the states on free atoms' orbitals, made orthogonal by Löwdin's method, and our own script averages over energy, so counts and shares are approximate.", "A shell's centre is the mean energy of the middle 80% of its filled states, over all its element's atoms, and its marks are the means around their 10% and 90% points. Its count includes its share of the bonds, so a formally empty shell has one too.", "What a shell has below the lowest energy that is counted, as in the 2s bands of N, O and F, is left out, so its count can be short.", "Energies are from the Fermi level, and states are counted down to −12 eV, or −17 for Hg 5d. A shell may have gaps between its marks, so its centre is a mean and needn't be a level. Weight in a distant band can pull a mark far out, and the centre too.", "Densities of states are of both spins, and are converged to about 5%, except beside narrow peaks and in dips. Those at the Fermi level are averaged over about 0.1 eV, so beside a steep edge they take in its tail.", "The rest of the states lies in shells that aren't named, such as most elements' outer s, or in no orbital, as between the atoms. Most metals' empty p shells aren't projected on, so their neighbours' counts and shares take in part of that weight.", "These states are calculated without spin–orbit coupling, which would split Hg 5d and Pt 5d."], "caution": "The crystal's structure or ground state is in some doubt; see the notes after the results.", "structure": {"cell": {"a": 7.277, "b": 10.316, "c": 3.134}, "sites": [["Hg", "2a", 0, 0, 0], ["Pd", "4f", 0.25, 0.25, 0.5], ["Pt", "2b", 0.5, 0, 0], ["O", "4j", 0, 0.1696, 0.5], ["O", "8p", 0.2005, 0.3715, 0]], "relaxed_in": "r²SCAN", "starting_structure": "a calculated one from the Open Quantum Materials Database"}, "values": {"filled_shells": {"Hg 5d": {"electrons_per_atom": 9.9, "centre_eV": -5.86, "lower_mark_eV": -7.3, "upper_mark_eV": -3.5}, "Pd 4d": {"electrons_per_atom": 8.0, "centre_eV": -4.46, "lower_mark_eV": -7.5, "upper_mark_eV": -1.9}, "Pt 5d": {"electrons_per_atom": 8.1, "centre_eV": -3.25, "lower_mark_eV": -7.3, "upper_mark_eV": -1.0}, "O 2p": {"electrons_per_atom": 4.9, "centre_eV": -4.63, "lower_mark_eV": -7.6, "upper_mark_eV": -1.5}}, "states_at_the_fermi_level_per_eV_per_atom": 0.15, "mean_states_per_eV_per_atom_in_ranges_from_the_fermi_level": {"−1.5 to 0 eV": 0.37, "−0.3 to 0 eV": 0.13, "0 to 0.3 eV": 0.25, "0 to 1.5 eV": 0.39}, "shares_at_the_fermi_level_percent": {"O 2p": 33, "Pt 5d": 29, "Pd 4d": 28, "Hg 5d": 1, "the rest": 9}, "states_at_the_fermi_level_per_eV_per_atom_of_its_element": {"Hg 5d": 0.013, "Pd 4d": 0.22, "Pt 5d": 0.43, "O 2p": 0.084}}, "ground_state": {"method": "r²SCAN", "program": "our DFT code", "energy_above_hull_meV_per_atom": 35, "magnetic_order": "none"}, "notes_on_the_results": {"notes": ["Within 1.5 eV of the Fermi level the density of states, per eV and atom and averaged over about 0.1 eV, is highest (0.68) at −1.00 eV. Within 1.5 eV of the Fermi level it is lowest (0.12) at −0.35 eV.", "The remaining notes are on the crystal's structure and ground state.", "The ground state's bands, in r²SCAN, touch or overlap only slightly, and that functional can close a real gap."]}, "run_times": {"this_property": ["Our DFT code, r²SCAN single point with density of states (10 atoms, 396 k-points, 2,541-point k-mesh for the density of states): 32 s on 16 vCPUs (Intel Xeon)."]}}